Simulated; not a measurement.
{"formula": "Ca5Pd2Au2", "space_group": "Cmce", "property": "plasma frequency and Fermi velocity", "method": {"name": "r²SCAN", "program": "The DFT code and BoltzTraP2 26.3.1", "known_error": "In our tests on 28 metals, its plasma frequencies missed the measured ones by 13% in the median and were mostly too high, most of all in the magnets Fe and FeSn, at 1.7 and 2.6 times the measured."}, "notes": ["BoltzTraP2 interpolated the bands from 620 irreducible k-points. The sums over the Fermi surface are at 300 K, without spin–orbit coupling. The plasma frequency is Drude's, unscreened. All electrons are taken to have one mean free path λ, which isn't calculated. Correlations that make electrons heavier are left out."], "values": {"plasma_frequency_eV": 2.96, "rms_fermi_velocity_1e5_m_per_s": 3.85, "resistivity_times_mean_free_path_1e-16_ohm_m2": 23.7, "lowest_plasma_frequency_eV": 2.77, "highest_plasma_frequency_eV": 3.07, "resistivity_times_mean_free_path_along_best_axis_1e-16_ohm_m2": 21.4, "resistivity_times_mean_free_path_along_worst_axis_1e-16_ohm_m2": 27.4}, "structure": {"cell": {"a": 15.21, "b": 7.751, "c": 7.779}, "sites": [["Ca", "4a", 0, 0, 0], ["Ca", "16g", 0.1347, 0.1707, 0.3336], ["Pd", "8f", 0, 0.1241, 0.6248], ["Au", "8d", 0.2023, 0, 0]], "relaxed_in": "r²SCAN", "starting_structure": "a calculated one from the Alexandria database"}, "ground_state": {"method": "r²SCAN", "program": "dft", "energy_above_hull_meV_per_atom": 25, "magnetic_order": "none"}, "notes_on_the_results": {"notes": ["The plasma frequency is 3.07 eV along c, 3.04 along b and 2.77 along a, with a root mean square of 2.96. On their own k-mesh, these sums have 0.58 states per eV and atom at the Fermi level.", "The resistivity times λ is 21.4 × 10⁻¹⁶ Ω m² along c, 23.0 along b and 27.4 along a, with a harmonic mean of 23.7."]}, "run_times": {"this_property": ["r²SCAN single point with band energies, 7 runs (18 atoms, 96 k-points): from 33 s (bands at 39 k-points) to 2.5 min (bands at 620 k-points) on 16 vCPUs (Intel Xeon), summing to 9.0 min.", "BoltzTraP2, band interpolation and Boltzmann transport, 4 runs (18 atoms): from 3 s (7 bands, 39 irreducible k-points) to 5 s (8 bands, 620 irreducible k-points) on 4 vCPUs (AMD EPYC), summing to 14 s.", "Together these used 2.4 vCPU-hours."]}}